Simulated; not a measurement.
{"film": "amorphous In–Ga–Zn oxide (In:Ga:Zn = 10:1:1)", "defect": "an oxygen vacancy", "method": "Plane-wave PAW DFT in VASP 6.6.1, with the potentials In_d, Ga_d_GW, Zn, O and H, at 450 eV, in a periodic amorphous cell of about 72 metal atoms, made self-consistent at the one k-point (¼, ¼, ¼). Each run begins with a rough one in PBEsol, which in a charged cell gives a BRMIX warning, as it starts from neutral atoms. Every run is a single point at a structure that r²SCAN relaxed in our DFT code, in a cell that a learned potential had quenched. A defect's structure is a minimum from a search about one site. It needn't be the lowest there, nor its charge the stable one. The cell has one defect for about 100 O, and a uniform background cancels any charge. Its O are matched to the perfect film's by the least movement, which also names any vacant site, and a distance from the defect is from the nearest of that site and its H. r²SCAN and LAK are meta-GGAs, and HSE06 is a screened hybrid. A shift is a core electron's binding energy, as XPS sees it, less its element's mean in the perfect cell. An initial-state shift has no hole, and is that of the depth of r²SCAN's 1s level, for the metals too. A shift with the hole comes from the cost in total energy of taking an electron from one atom's O 1s, In 3d, Ga 2p or Zn 2p shell and out of the cell, while the valence electrons relax, without spin, and the atoms and the other core electrons are held. That cost less the 1s level's depth is set against its mean over eight O, or two atoms of that metal, drawn at random from the perfect cell, and the difference is added to the initial-state shift. A defect's cell is aligned with the perfect one on the levels of the half of the atoms that lie furthest from the defect. The atoms described are any hydroxyl's O, the nearest metal to any H on metal and, where electrons are trapped, the nearby metal or pair of metals whose spheres gain most s electrons in r²SCAN. Beside an H, those must also match the metals that hold the electrons in our DFT code. If that leaves no O or no metal, the most changed one is added, which is that within 4 Å whose 1s level the defect moves most, up or down. In, Ga and Zn count as bonded to O within 2.65, 2.35 and 2.5 Å, and to H within 2.45, 2.2 and 2.25, and H to O within 1.3.", "film's_making": "The film is modelled by 7 cubic, periodic and stoichiometric cells of 177 atoms, with no surface and no hydrogen of their own. A learned potential cooled each from a melt, at 30 K/ps from 1,900 to 700 K, at no pressure. Most compositions were cooled more slowly, but those like this one then tend to crystallise. 1 more of this film's cells was dropped for beginning to crystallise. r²SCAN relaxed the cells to zero pressure, though a cube keeps a shear stress of about 1 GPa, and aged them: it put a vacancy (neutral, and +2) or a proton at each O, or a hydride beside each metal atom, relaxed, undid that and relaxed again, and kept any form that was over 0.04 eV lower with no O–O or metal–metal bond. A wider search can still find lower ones. A sputtered or ALD film isn't made so, and its structure may differ.", "known_errors": "An initial-state shift can have the wrong sign beside a defect: in our first 450 or so defects, r²SCAN's hole added 0.4 to 1.0 eV at a hydroxyl, and took 0.3 to 1.0 eV from a metal with trapped electrons, 0.2 ± 0.1 from a hydride's metal and 0.1 ± 0.2 from an O beside a vacancy. Beside a charged defect that was alone, with no free carriers, the shifts would be roughly 0.2 eV higher for each positive charge and lower for each negative one, which can be 100% of them, and that isn't added. The few drawn atoms leave the zero of the shifts with a hole unsure by about 0.04 eV, or 8% of a shift of 0.5 eV. In five defects' cells, a cutoff of 600 eV or four k-points moved r²SCAN's shifts by at most 0.01 eV, or 2% of their mean size. Between gases, such shifts were within about 5% of those of PySCF with all electrons, though each metal had only two or three gases. No larger cell was tried, and no second code has repeated a film.", "lab_check": "Against hydroxyls' measured O 1s shifts in eight crystalline hydroxides and oxyhydroxides, r²SCAN's were 14% (0.16 eV) off on average, mostly too small, which passes our bar of 25%. LAK's and HSE06's were 12% off. In amorphous InGaZnO₄, ZnGa₂O₄ and ZnAl₂O₄, seven separations of O 1s from a metal's line, less the same in that metal's own oxide, were 92% (0.23 eV) off in r²SCAN, which misses that bar, though the sources themselves scatter by 0.1 to 0.3 eV. The shifts of metal–metal bonds in GaSe and InSe had the right sign and were 33% too small, but are too few for a test. No shift at a vacancy or a hydride was checked.", "series": "XPS shifts: oxygen vacancies in amorphous In–Ga–Zn oxide (In:Ga:Zn = 10:1:1)", "cell": {"name": "cell 5, site 95", "atoms_with_no_defect": "In60 Ga6 Zn6 O105", "side_Å": 13.35, "film's_density_g/cm³": 6.57}, "charge": "+2", "metals_about_the_vacant_site_in_the_perfect_film": "In3Ga", "atoms_within_4_Å_of_the_defect_or_described_below,_by_their_numbers_in_this_cell,_xyz_in_Å": "the vacant site: 0.00 0.00 0.00; O 115: 1.04 1.34 0.68; O 100: 0.19 -0.22 -1.90; Ga 60: 1.06 1.17 -1.17; In 25: -1.71 -1.00 -1.26; In 58: -0.88 1.57 1.66; O 170: -2.72 -0.47 0.67; O 91: -1.80 2.21 -0.07; In 4: 0.98 -2.67 0.48; O 148: -0.67 -2.81 -0.75; O 102: 2.40 -1.88 -0.77; O 104: -0.94 0.04 3.09; O 72: -0.37 -2.51 2.13; O 171: 2.93 0.99 -1.24; O 82: 2.30 -1.39 2.00; In 38: 3.40 -0.49 0.39; O 168: 0.56 2.69 -2.14; In 31: -2.21 -1.57 2.45; In 50: 0.81 -1.09 3.42; Zn 66: 2.78 2.33 0.79; O 150: -3.13 0.27 -2.02", "about_this_form": ["A wider search in r²SCAN has since found a lower form at this site and charge.", "The film doesn't go back once this defect is undone, so its changes include a lasting rearrangement."], "atoms": [{"line": "O 1s of atom 171", "is": "the most changed O within 4 Å", "neighbours_(and_how_many_O_each_metal_has)": "Ga at 1.88 Å (4 O), In at 2.10 Å (6 O), In at 2.25 Å (5 O), Zn at 2.44 Å (5 O)", "from_the_defect_Å": 3.33, "in_the_perfect_film": "Ga at 1.87 Å (4 O), Zn at 2.07 Å (5 O), In at 2.18 Å (5 O), In at 2.18 Å (6 O)", "moved_from_there_Å": 0.51, "initial-state_shift_in_r²SCAN_eV": 0.21, "of_which_the_change_from_the_perfect_film_eV": -0.46, "shift_with_the_hole_eV": {"r²SCAN": 0.28, "LAK": 0.3, "HSE06": 0.28}}, {"line": "In 3d of atom 50", "is": "the most changed metal within 4 Å", "neighbours": "O at 2.05, 2.09, 2.11, 2.16 and 2.24 Å; nearest metal In at 3.13 Å", "from_the_defect_Å": 3.68, "in_the_perfect_film": "O at 2.01, 2.11, 2.11, 2.26 and 2.31 Å; nearest metal In at 3.13 Å", "moved_from_there_Å": 0.2, "initial-state_shift_in_r²SCAN_eV": 0.0, "of_which_the_change_from_the_perfect_film_eV": -0.4, "shift_with_the_hole_eV": {"r²SCAN": -0.02, "LAK": -0.02, "HSE06": 0.0}}], "other_atoms_within_4_Å": {"columns": "the atom (and its neighbours), its distance from the defect in Å, its initial-state shift in r²SCAN, and the change in that from the perfect film, in eV", "rows": ["O 115 (InGaZn) 1.82 0.29 0.14", "O 100 (In2Ga) 1.92 -0.08 -0.37", "Ga 60 (4 O) 1.97 -0.13 -0.17", "In 25 (6 O) 2.35 -0.35 -0.26", "In 58 (5 O) 2.45 0.04 0.06", "O 170 (In4) 2.84 0.01 0.20", "O 91 (In3) 2.85 0.10 0.39", "In 4 (5 O, was 6 O) 2.88 0.01 0.09", "O 148 (In4) 2.99 0.07 -0.17", "O 102 (In3) 3.15 -0.07 -0.15", "O 104 (In4) 3.23 0.23 -0.08", "O 72 (In4) 3.31 -0.11 -0.17", "O 82 (In4) 3.36 0.06 -0.26", "In 38 (5 O) 3.46 -0.21 -0.14", "O 168 (In3Ga, was In2Ga) 3.49 0.48 0.46", "In 31 (5 O) 3.66 0.00 0.04", "Zn 66 (5 O) 3.71 0.43 0.30", "O 150 (In3) 3.73 -1.15 -0.17"]}, "initial-state_shifts_in_r²SCAN_of_the_cell's_104_O": {"mean_change_from_the_perfect_film_of_the_12_within_4_Å_eV": -0.05, "greatest_eV": {"here": 0.8, "at_the_same_sites_in_the_perfect_film": 0.67}, "number_over_+0.8_eV": {"here": 1, "at_the_same_sites_in_the_perfect_film": 0}}, "rough_addition_to_the_shifts_beside_the_defect_if_it_were_alone,_with_no_background_or_free_carriers,_as_a_point_charge_in_the_film's_calculated_static_permittivity_eV": 0.34, "mean_seconds_for_one_hole_on_16_vCPUs,_with_the_last_two_starting_from_r²SCAN's_orbitals": {"the start in PBEsol": 228, "r²SCAN": 510, "LAK": 425, "HSE06": 2333}, "run_times": ["r²SCAN ground state, with core levels and field gradients, in VASP, 2 runs (176 to 177 atoms): 446 to 831 s each on 16 vCPUs (AMD EPYC).", "single points with a core hole in r²SCAN, then LAK, then HSE06, in VASP, 2 runs (176 atoms): 2,824 to 4,171 s each on 16 vCPUs (Intel Xeon).", "LAK ground state, with core levels and field gradients, in VASP (176 atoms): 1,038 s on 16 vCPUs (AMD EPYC).", "HSE06 ground state, with core levels and field gradients, in VASP (176 atoms): 4,692 s on 16 vCPUs (AMD EPYC)."]}